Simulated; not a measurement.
{"formula": "Ca2Au7Al3", "space_group": "P2/m", "property": "electric field gradients and quadrupole couplings", "method": {"name": "r²SCAN", "program": "dft", "known_error": "These runs use's own PAW data, which differ from the ground state's."}, "notes": ["The gradients are for atoms at rest. Vzz is the tensor's principal value of largest size. A coupling is the size of eQVzz/h, for the isotope's tabulated quadrupole moment Q (Stone, IAEA, INDC(NDS)-0833, 2021). A site's number counts its element's sites in the structure's order.", "Spin–orbit coupling is left out, which can move the gradients at and beside Au. In our tests it moved some heavy elements' by next to nothing, and Bi's in Bi₂Se₃ by over half."], "caution": "Some of these results are doubtful; see the notes after them.", "values": {"sites": {"Ca": {"Vzz_1e21_V_per_m2": 2.39, "asymmetry": 0.5, "isotope": "43Ca", "quadrupole_coupling_size_MHz": 2.35, "highest_NQR_line_MHz": 0.491}, "Au1": {"Vzz_1e21_V_per_m2": 19.9, "asymmetry": 0.27, "Vzz_axis": "at 58° to its shortest bond (to Al)", "isotope": "197Au", "quadrupole_coupling_size_MHz": 263, "highest_NQR_line_MHz": 133}, "Au2": {"Vzz_1e21_V_per_m2": 23.6, "asymmetry": 0.15, "Vzz_axis": "at 55° to its shortest bond (to Al)", "isotope": "197Au", "quadrupole_coupling_size_MHz": 313, "highest_NQR_line_MHz": 157}, "Au3": {"Vzz_1e21_V_per_m2": 12.1, "asymmetry": 0.01, "Vzz_axis": "at 67° to its shortest bond (to Al)", "isotope": "197Au", "quadrupole_coupling_size_MHz": 160, "highest_NQR_line_MHz": 80.2}, "Au4": {"Vzz_1e21_V_per_m2": -12.4, "asymmetry": 0.85, "Vzz_axis": "along b", "isotope": "197Au", "quadrupole_coupling_size_MHz": 164, "highest_NQR_line_MHz": 91.4}, "Au5": {"Vzz_1e21_V_per_m2": 10.8, "asymmetry": 0.34, "Vzz_axis": "at 78° to its shortest bond (to Al)", "isotope": "197Au", "quadrupole_coupling_size_MHz": 144, "highest_NQR_line_MHz": 73.1}, "Al1": {"Vzz_1e21_V_per_m2": 1.98, "asymmetry": 0.79, "isotope": "27Al", "quadrupole_coupling_size_MHz": 7.0, "highest_NQR_line_MHz": 1.92}, "Al2": {"Vzz_1e21_V_per_m2": 1.52, "asymmetry": 0.25, "isotope": "27Al", "quadrupole_coupling_size_MHz": 5.4, "highest_NQR_line_MHz": 1.6}}}, "structure": {"cell": {"a": 5.732, "b": 4.444, "c": 9.223, "beta": 90.12}, "sites": [["Ca", "2m", 0.2334, 0, 0.7557], ["Au", "1b", 0, 0.5, 0], ["Au", "1e", 0.5, 0.5, 0], ["Au", "1f", 0, 0.5, 0.5], ["Au", "2m", 0.2559, 0, 0.1012], ["Au", "2m", 0.2902, 0, 0.4108], ["Al", "1h", 0.5, 0.5, 0.5], ["Al", "2n", 0.2355, 0.5, 0.2485]], "relaxed_in": "r²SCAN", "starting_structure": "a calculated one, made by putting other elements into a structure from the Materials Project or the Crystallography Open Database and relaxing it with the learned potential PET-OMat"}, "ground_state": {"method": "r²SCAN", "program": "dft", "energy_above_hull_meV_per_atom": 62, "magnetic_order": "none"}, "notes_on_the_results": {"notes": ["By Löwdin's projections in the DFT code, Au1's d orbitals hold 9.69 electrons, and dxy + dx²−y² − (dxz + dyz)/2 − dz² is −0.02, with z along the axis of Vzz; Au2's d orbitals hold 9.70 electrons, and dxy + dx²−y² − (dxz + dyz)/2 − dz² is −0.03, with z along the axis of Vzz; Au4's d orbitals hold 9.67 electrons, and dxy + dx²−y² − (dxz + dyz)/2 − dz² is +0.06, with z along the axis of Vzz. These counts move charge from anions to cations, so they compare only between sites with like neighbours, and to about 0.03 electron. A positive imbalance makes Vzz more positive, but uneven p orbitals, which aren't counted, often outweigh it.", "The gradient at Au1, Au2, Au3, Au4 and Au5 is less sure than the known error says. Those of linear gold(I) were 11 to 38% too small, and those of square-planar gold(III) up to 1.9 mm/s off, most of all where the measured one is near zero.", "At Ca, Al1 and Al2, a coarser mesh of k-points may change the gradient by up to a quarter, or by 0.04 × 10²¹ V/m² where it is small.", "Where the asymmetry is near 1, Vzz's sign and axis say little."]}, "run_times": {"this_property": ["r²SCAN single point with electric field gradients (12 atoms, 792 k-points): 1.7 min on 4 vCPUs (Intel Xeon).", "r²SCAN single point with electric field gradients on a coarser k-mesh as a check (12 atoms, 378 k-points): 83 s on 4 vCPUs (Intel Xeon).", "r²SCAN single point (12 atoms, 378 k-points): 19 s on 16 vCPUs (AMD EPYC).", "Together these used 17 vCPU-minutes."]}}